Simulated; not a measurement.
{"material": "amorphous SiO₂/largely crystalline HfO₂ with an oxide layer of 75% Ga and 25% La", "family": "dipole layers between amorphous silica and largely crystalline hafnia", "design": {"dopant": "Ga", "codopant": "La", "share": 25}, "added_cations_1e14_per_cm2": {"Ga": 5.44, "La": 1.81}, "method": "Learned potentials made this structure. NEP89 quenched the two films, and PET-MAD relaxed them, and then, with every mass set to 25 u, melted the middle of the stack at 5000 K, held it at 3200 K for 4.5 ps, cooled it to 1400 K in 9 ps and then to 100 K, and relaxed it. r²SCAN at 500 eV (PAW, Γ point, dipole correction) then relaxed it for up to 12 steps, towards 0.12 eV/Å. Atoms tagged 0 stayed where the potentials put them, and those tagged 2 moved as one body. The undoped stacks' and crystalline oxides' values were calculated beforehand in the DFT code, with the same PAW files. A threshold shift is the vacuum step of a blank, which is the same stack with a layer of HfO₂, less this stack's.", "check_against_measurements": "This method missed its check: for six elements, differences between mean shifts were 0.32 V off, where 0.25 was allowed and predicting no change gives 0.44. That supports a large change's direction, and not its size. The other quantities are unchecked. No measured shift was compared for Ga.", "limits": "There is no silicon channel, gate metal or fixed charge, and the layer was put at the interface by hand. The potentials have no explicit long-range electrostatics. PET-MAD's energies favour large dipoles more than r²SCAN's do, so it probably exaggerates differences between layers. The slab's free faces can set its gap. The melt's height is fixed by an assumed volume for each oxide, which the added thickness mostly repeats.", "note": "This is one small glass. Its step scatters from glass to glass by 0.6 to 1.2 V, depending on the layer, so only the mean of many is a prediction. A state's shares are as the DFT code divides it among the atoms, and another division would give other shares.", "zero_of_the_shifts": "The blank only adds HfO₂ to HfO₂, which should shift nothing, yet its vacuum step lies 0.26 ± 0.05 V from that of the stack with no layer, for an unknown cause. So the zero of these shifts is unsure by about that much, and those from the blank were mostly more negative than the measured ones. This layer's mean shift is negative from the blank and positive from the stack with no layer, so the calculation doesn't show which way it moves a threshold.", "threshold_shift_of_all_cells_V": {"mean": -0.151, "standard_error": 0.07, "cells": 128, "mean_from_the_stack_with_no_layer": 0.114}, "r2SCAN": {"vacuum_step_hafnia_less_silica_eV": -1.869, "slab_gap_eV": 3.899, "highest_filled_state_shares": {"O": 0.94, "Si": 0.0, "Hf": 0.01, "Ga": 0.05, "La": 0.01}, "lowest_empty_state_shares": {"O": 0.46, "Si": 0.0, "Hf": 0.48, "Ga": 0.03, "La": 0.03}, "threshold_shift_V": 0.224, "largest_force_left_eV_per_angstrom": 0.056, "dopants": {"Ga": {"effective_coordination_number": 4.13, "oxygen_bond_angstrom": 1.876, "share_of_its_oxygens_on_Si": 0.19, "share_of_its_oxygens_on_Hf": 0.71}, "La": {"effective_coordination_number": 4.41, "oxygen_bond_angstrom": 2.4, "share_of_its_oxygens_on_Si": 0.0, "share_of_its_oxygens_on_Hf": 0.88}}, "Si_O_Si_bridges": 45, "oxygens_on_one_Si": 6, "O_O_bonds": 0}, "structure_from_the_learned_potentials": {"cell_angstrom": [10.5, 10.5, 29.0], "elements": "O Si Si O O Si Si O O Si O O Si O O O O O Si O O O O O O O O O Si O O Si O O O Si Si O O O Si O O O Si O O Si O O Si Si Si O Si O O O O Si O O Si Si Si O Si Si O O O O O O Hf O Hf Hf O O O O Hf Hf O Hf O O O O O O Hf Hf O O Hf Hf O O Hf O O Hf Hf O O O O Hf Hf O O Hf O O Hf O O O O O Hf O O Hf O Hf O Hf O O O O Hf O O O Hf O O O O Hf O O O O Ga O O Ga Ga La Ga O Ga La O O O O O Ga", "tags": "01110100000101101000111101010101000000001111011110100011100101011101100111221122212122111222121122112212222111121121112212121211122222121122112111111111111111111111", "positions_angstrom": [[0.079, 10.281, 7.821], [0.278, 1.636, 13.022], [7.061, 5.626, 11.195], [0.731, 3.48, 9.943], [1.404, 2.57, 7.617], [7.059, 3.305, 9.265], [5.028, 10.358, 7.185], [2.867, 2.865, 5.507], [10.083, 4.404, 7.841], [9.795, 4.608, 6.229], [2.537, 8.238, 8.59], [8.582, 3.223, 9.791], [1.362, 2.436, 5.996], [0.213, 0.104, 12.48], [5.508, 0.002, 11.32], [9.0, 10.304, 5.662], [6.626, 8.447, 10.216], [5.268, 10.115, 8.765], [1.043, 3.939, 8.417], [8.203, 4.44, 5.878], [8.901, 9.16, 9.565], [5.642, 6.26, 11.733], [2.7, 10.385, 11.937], [0.935, 9.265, 10.222], [4.459, 1.349, 6.882], [1.231, 8.165, 12.54], [0.972, 0.906, 5.605], [4.2, 8.21, 10.613], [0.024, 10.211, 6.184], [3.804, 1.942, 18.284], [4.045, 9.175, 6.652], [5.681, 1.622, 11.404], [6.815, 3.069, 7.661], [0.403, 8.743, 5.662], [2.076, 5.134, 8.022], [9.358, 0.05, 8.873], [3.682, 5.298, 8.244], [0.218, 3.483, 5.469], [10.279, 6.094, 5.78], [7.656, 1.917, 5.542], [4.212, 6.617, 11.027], [0.346, 5.631, 12.501], [7.645, 4.818, 12.507], [4.155, 2.157, 11.668], [0.621, 7.326, 6.403], [3.982, 5.57, 9.802], [6.759, 2.026, 12.521], [5.316, 9.349, 10.209], [8.505, 8.932, 12.199], [2.228, 7.192, 6.192], [1.275, 9.604, 11.779], [4.264, 2.882, 6.353], [7.805, 0.562, 6.407], [8.265, 0.832, 7.952], [9.916, 2.626, 10.431], [6.14, 2.181, 9.955], [6.668, 4.776, 9.863], [6.435, 10.212, 6.403], [4.238, 3.925, 7.611], [1.407, 6.658, 11.9], [4.31, 6.599, 7.491], [1.108, 6.715, 10.297], [3.308, 7.849, 7.201], [3.174, 1.292, 12.642], [1.106, 7.947, 9.254], [9.939, 1.084, 9.961], [7.058, 3.302, 6.09], [8.124, 8.352, 10.77], [3.0, 6.323, 12.068], [5.545, 3.432, 5.474], [0.199, 7.421, 7.987], [9.898, 2.621, 12.059], [6.852, 7.076, 19.825], [1.81, 0.373, 16.358], [4.127, 3.736, 22.005], [0.245, 3.739, 23.48], [5.785, 8.931, 19.431], [3.175, 7.157, 18.293], [5.543, 5.491, 21.522], [3.013, 5.486, 21.717], [2.687, 0.235, 23.528], [8.501, 4.084, 14.848], [6.791, 1.985, 23.106], [0.493, 5.536, 19.353], [8.264, 5.486, 21.718], [6.792, 8.984, 23.106], [0.127, 2.208, 17.53], [1.69, 0.226, 19.191], [7.243, 5.702, 17.658], [7.936, 7.234, 23.529], [5.496, 3.739, 23.478], [5.54, 1.989, 21.52], [3.22, 3.922, 17.985], [1.542, 8.983, 23.107], [4.358, 8.857, 17.95], [9.68, 3.823, 19.681], [1.542, 5.485, 23.108], [4.128, 7.236, 22.007], [8.473, 1.06, 16.984], [5.875, 3.448, 14.973], [1.542, 1.985, 23.106], [0.246, 0.239, 23.479], [1.718, 3.669, 19.432], [9.379, 3.736, 22.006], [9.378, 7.237, 22.006], [0.245, 7.24, 23.482], [0.291, 1.99, 21.522], [1.933, 5.556, 17.83], [9.629, 0.255, 19.836], [9.376, 5.616, 13.834], [5.904, 5.339, 19.335], [3.014, 8.985, 21.718], [4.544, 5.577, 17.782], [0.175, 7.729, 16.363], [7.937, 0.234, 23.528], [4.427, 3.855, 19.851], [10.341, 0.572, 16.138], [9.981, 9.311, 17.742], [2.686, 7.233, 23.53], [3.013, 1.988, 21.716], [4.391, 7.191, 19.9], [8.264, 8.986, 21.718], [3.213, 0.083, 17.684], [2.688, 3.735, 23.531], [9.628, 7.316, 19.911], [9.377, 0.237, 22.004], [4.393, 0.086, 19.909], [5.465, 1.89, 19.468], [6.788, 0.354, 19.296], [4.127, 0.236, 22.005], [5.495, 0.24, 23.478], [0.293, 5.49, 21.523], [8.264, 1.987, 21.716], [5.495, 7.239, 23.481], [0.569, 9.033, 19.429], [0.292, 8.989, 21.522], [0.221, 6.269, 15.105], [1.686, 7.291, 19.701], [6.792, 5.485, 23.107], [5.542, 8.989, 21.523], [1.831, 8.371, 17.348], [6.723, 3.4, 18.865], [7.938, 3.735, 23.53], [0.572, 2.039, 19.421], [7.423, 8.74, 18.061], [4.847, 0.558, 16.366], [8.088, 7.052, 14.421], [4.017, 1.027, 13.988], [7.182, 3.331, 13.67], [1.82, 2.141, 12.956], [5.143, 7.955, 15.403], [4.503, 2.192, 15.313], [8.362, 8.893, 14.014], [8.53, 3.455, 17.318], [5.591, 9.696, 15.356], [3.386, 3.375, 16.136], [8.351, 10.365, 18.372], [6.113, 6.041, 15.555], [7.142, 10.063, 14.607], [8.251, 6.705, 10.861], [10.185, 1.657, 14.514], [9.855, 6.351, 17.701], [9.894, 9.193, 15.157], [8.253, 7.114, 18.549]]}, "structure_after_r2SCAN": {"cell_angstrom": [10.5, 10.5, 29.0], "elements": "O Si Si O O Si Si O O Si O O Si O O O O O Si O O O O O O O O O Si O O Si O O O Si Si O O O Si O O O Si O O Si O O Si Si Si O Si O O O O Si O O Si Si Si O Si Si O O O O O O Hf O Hf Hf O O O O Hf Hf O Hf O O O O O O Hf Hf O O Hf Hf O O Hf O O Hf Hf O O O O Hf Hf O O Hf O O Hf O O O O O Hf O O Hf O Hf O Hf O O O O Hf O O O Hf O O O O Hf O O O O Ga O O Ga Ga La Ga O Ga La O O O O O Ga", "tags": "01110100000101101000111101010101000000001111011110100011100101011101100111221122212122111222121122112212222111121121112212121211122222121122112111111111111111111111", "positions_angstrom": [[0.079, 10.281, 7.821], [0.24, 1.596, 12.986], [7.008, 5.622, 11.146], [0.732, 3.486, 9.936], [1.404, 2.57, 7.617], [7.036, 3.309, 9.259], [5.028, 10.358, 7.185], [2.867, 2.865, 5.507], [10.083, 4.404, 7.841], [9.795, 4.608, 6.229], [2.537, 8.238, 8.59], [8.553, 3.224, 9.802], [1.362, 2.436, 5.996], [0.172, 0.077, 12.422], [5.538, -0.052, 11.289], [9.0, 10.304, 5.662], [6.578, 8.355, 10.094], [5.268, 10.115, 8.765], [1.043, 3.939, 8.417], [8.203, 4.44, 5.878], [8.87, 9.16, 9.542], [5.604, 6.254, 11.725], [2.677, 10.27, 11.966], [0.9, 9.23, 10.212], [4.459, 1.349, 6.882], [1.152, 8.107, 12.525], [0.972, 0.906, 5.605], [4.168, 8.197, 10.618], [0.024, 10.211, 6.184], [3.281, 1.997, 18.124], [4.045, 9.175, 6.652], [5.661, 1.572, 11.389], [6.815, 3.069, 7.661], [0.403, 8.743, 5.662], [2.076, 5.134, 8.022], [9.358, 0.05, 8.873], [3.682, 5.298, 8.244], [0.218, 3.483, 5.469], [10.279, 6.094, 5.78], [7.656, 1.917, 5.542], [4.165, 6.608, 11.029], [0.281, 5.579, 12.432], [7.557, 4.752, 12.418], [4.122, 2.049, 11.715], [0.621, 7.326, 6.403], [3.956, 5.558, 9.81], [6.731, 1.974, 12.508], [5.3, 9.305, 10.174], [8.342, 9.001, 12.122], [2.228, 7.192, 6.192], [1.224, 9.544, 11.774], [4.264, 2.882, 6.353], [7.805, 0.562, 6.407], [8.265, 0.832, 7.952], [9.913, 2.635, 10.401], [6.088, 2.213, 9.966], [6.642, 4.807, 9.79], [6.435, 10.212, 6.403], [4.238, 3.925, 7.611], [1.369, 6.607, 11.886], [4.31, 6.599, 7.491], [1.144, 6.683, 10.274], [3.308, 7.849, 7.201], [3.153, 1.157, 12.669], [1.111, 7.924, 9.247], [9.94, 1.091, 9.945], [7.058, 3.302, 6.09], [8.059, 8.346, 10.71], [2.973, 6.299, 12.097], [5.545, 3.432, 5.474], [0.199, 7.421, 7.987], [9.945, 2.632, 12.018], [6.424, 7.108, 19.598], [1.477, 0.384, 16.171], [3.687, 3.763, 21.761], [-0.195, 3.766, 23.236], [5.367, 8.956, 19.191], [2.73, 7.176, 18.108], [5.102, 5.518, 21.279], [2.572, 5.513, 21.473], [2.247, 0.262, 23.284], [8.479, 4.086, 14.714], [6.35, 2.012, 22.862], [0.061, 5.544, 19.121], [7.824, 5.513, 21.474], [6.351, 9.012, 22.862], [-0.22, 2.267, 17.312], [1.26, 0.251, 19.0], [6.796, 5.76, 17.413], [7.496, 7.261, 23.286], [5.056, 3.766, 23.234], [5.1, 2.016, 21.276], [2.807, 3.976, 17.737], [1.102, 9.01, 22.863], [3.93, 8.84, 17.727], [9.246, 3.847, 19.453], [1.101, 5.512, 22.864], [3.688, 7.263, 21.763], [8.101, 1.121, 16.795], [5.889, 3.361, 14.997], [1.101, 2.012, 22.862], [-0.195, 0.266, 23.235], [1.296, 3.726, 19.225], [8.938, 3.763, 21.762], [8.937, 7.264, 21.762], [-0.195, 7.267, 23.238], [-0.15, 2.017, 21.278], [1.497, 5.58, 17.59], [9.194, 0.289, 19.609], [9.229, 5.644, 13.683], [5.464, 5.385, 19.092], [2.574, 9.012, 21.474], [4.11, 5.643, 17.544], [-0.223, 7.754, 16.182], [7.497, 0.262, 23.284], [3.986, 3.908, 19.597], [10.0, 0.598, 16.011], [9.537, 9.351, 17.539], [2.246, 7.26, 23.286], [2.573, 2.015, 21.473], [3.966, 7.202, 19.678], [7.823, 9.014, 21.474], [2.828, 0.102, 17.536], [2.247, 3.762, 23.287], [9.186, 7.357, 19.669], [8.937, 0.264, 21.761], [3.954, 0.104, 19.648], [5.021, 1.92, 19.215], [6.355, 0.382, 19.094], [3.686, 0.264, 21.761], [5.055, 0.267, 23.234], [-0.148, 5.517, 21.279], [7.823, 2.014, 21.472], [5.054, 7.266, 23.237], [0.142, 9.049, 19.204], [-0.148, 9.016, 21.278], [0.05, 6.32, 14.95], [1.249, 7.282, 19.519], [6.352, 5.512, 22.863], [5.102, 9.016, 21.279], [1.365, 8.427, 17.238], [6.263, 3.429, 18.618], [7.497, 3.762, 23.286], [0.189, 2.074, 19.202], [6.994, 8.775, 17.838], [4.612, 0.633, 16.406], [7.871, 7.057, 14.316], [4.064, 0.862, 14.002], [7.152, 3.286, 13.632], [1.821, 2.001, 13.063], [4.755, 8.116, 15.088], [4.432, 2.217, 15.318], [8.05, 8.93, 13.909], [8.097, 3.487, 17.089], [5.158, 9.891, 15.052], [3.241, 3.44, 15.909], [7.913, 10.406, 18.152], [5.708, 6.232, 15.301], [6.833, 10.085, 14.504], [8.224, 6.702, 10.901], [9.967, 1.654, 14.384], [9.412, 6.362, 17.471], [9.598, 9.238, 14.977], [7.823, 7.148, 18.318]]}, "run_times": ["melt and quench of 2 cells with the learned potential PET-MAD, 64 runs (164 atoms): 2,254 to 5,695 s each on 4 vCPUs (AMD EPYC, Intel Xeon).", "r²SCAN relaxation, 128 runs (164 atoms): 129 to 1,368 s each on 16 vCPUs (AMD EPYC, Intel Xeon).", "HSE06 single point, 4 runs (164 atoms): 398 to 776 s each on 16 vCPUs (AMD EPYC)."]}